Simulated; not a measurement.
{"formula": "Al2GeO5", "space_group": "P-1", "property": "point defect", "of": {"defect": "O vacancy", "site": ["O", "2i", 0.2519, 0.5117, 0.7326]}, "method": {"name": "HSE06 supercell at one k-point, with the atoms held where r²SCAN left them after a search in PBEsol, and corrected for its size", "program": "VASP 6.6.1, with our DFT code for the band gap and the permittivities, and pydefect 0.10.1 for the correction", "known_error": "Seven anion vacancies' levels were 0.5 eV from measured ones on average."}, "notes": ["Only the nearest neighbours are listed, so longer bonds may be left out.", "The remaining notes are on the crystal's structure and ground state.", "The gap in r²SCAN is typically 20 to 30% too narrow, by our tests."], "caution": "Some of these results are doubtful; see the notes after them.", "values": {"host_band_gap_eV": 6.04, "stable_charges": [2, 0], "further_charges_may_be_stable": true, "transition_levels": [{"charges": "+2/0", "above_valence_band_eV": 2.65, "below_conduction_band_eV": 3.38}]}, "structure": {"cell": {"a": 5.641, "b": 7.262, "c": 8.03, "alpha": 73.91, "beta": 89.86, "gamma": 78.86}, "sites": [["Al", "2i", 0.0446, 0.3177, 0.2971], ["Al", "2i", 0.1409, 0.9025, 0.3898], ["Al", "2i", 0.3392, 0.1078, 0.0885], ["Al", "2i", 0.4484, 0.7083, 0.6974], ["Ge", "2i", 0.2059, 0.7015, 0.066], ["Ge", "2i", 0.309, 0.2944, 0.6679], ["O", "2i", 0.048, 0.2918, 0.0597], ["O", "2i", 0.0583, 0.2833, 0.5475], ["O", "2i", 0.1367, 0.8826, 0.631], ["O", "2i", 0.1639, 0.8989, 0.159], ["O", "2i", 0.2519, 0.5117, 0.7326], ["O", "2i", 0.258, 0.4882, 0.2438], ["O", "2i", 0.3215, 0.1185, 0.3183], ["O", "2i", 0.3732, 0.1029, 0.8625], ["O", "2i", 0.4425, 0.7256, 0.4607], ["O", "2i", 0.4465, 0.7171, 0.9284]], "relaxed_in": "r²SCAN", "starting_structure": "a guess, made by putting other elements into another crystal's structure, and relaxing or resizing it with learned potentials"}, "ground_state": {"method": "r²SCAN", "program": "our DFT code", "energy_above_hull_meV_per_atom": 0, "magnetic_order": "none"}, "notes_on_the_results": {"notes": ["Charges from +2 to 0 were calculated, in a supercell of 96 atoms whose images lie 9.8 Å apart. There, at one mean-value k-point, away from Γ, VASP relaxed nine defect structures with PBEsol, and then, with r²SCAN, the best at each charge that the defect held. A relaxation stops, often at its first step in the second functional, once it is predicted to gain under 4 meV more in the first or 8 meV in the second, and that gain is counted. One that runs out of steps may have up to 50 meV left. The size correction (after Kumagai and Oba) uses a static permittivity of 8.0 to 9.1 by axis. Of three sites it is on the one that is lowest at a charge of +2, by 0.31 and 0.37 eV in PBEsol. Its other charges were started only there, and on another site its levels may differ. Of the ten sites that O has, only three were calculated.", "VASP then ran HSE06 on three of the defect's structures and on the perfect cell, with the atoms held. Those are the states that were stable in r²SCAN or might become so, and the hybrid hasn't tested any other charge. The valence-band top is the perfect cell's highest level, moved by r²SCAN's step from its k-point to the true top, and the gap of 6.0 eV is HSE06's by our DFT code.", "As the Fermi level rises through the gap, the defect's charge goes from +2 to 0. (+2/0) lies 2.65 eV above the valence-band top and 3.38 eV below the conduction-band bottom. It takes more than one electron at once (negative U), and there the charge +1 lies 0.52 eV higher. No negative state was found to be stable in the gap.", "Counting from the valence-band top, the study from r²SCAN's energies, in the same gap, has (+2/0) at 2.60 eV.", "At a charge of +2, one Ge atom nearby moves 1.3 Å away from the site, and then has 5 O at 1.77 to 2.13 Å. At a charge of 0, its nearest Ge (at first 1.77 Å away) moves about 0.3 Å inwards, and its 2 nearest Al (at first 1.85 to 1.93 Å away) move about 0.1 Å outwards.", "No run was made at a negative charge, since the search stops where PBEsol shows no level of the defect's own for more electrons, so such a state isn't ruled out.", "HSE06 often makes so wide a gap too narrow, by a few tenths of an eV or, in the widest, by over 2 eV, so levels may lie further from one edge or both than is given, and one just inside the true gap may be missed."]}, "run_times": {"this_property": ["Our DFT code, r²SCAN single point (32 atoms, 36 k-points): 13 s on 16 vCPUs (Intel Xeon).", "Our DFT code, HSE06 single point with band energies (32 atoms, 18 k-points, bands at 1 k-point): 76 s on 16 vCPUs (Intel Xeon).", "Our DFT code, r²SCAN single point with band energies (32 atoms, 60 k-points, bands at 4 k-points): 10 s on 16 vCPUs (Intel Xeon).", "Our DFT code, r²SCAN DFPT Γ-point phonons, permittivity and Born charges with their ground state (32 atoms, 36 k-points, further k-points of its own for the field's response): 1.8 min on 16 vCPUs (AMD EPYC).", "pydefect, finite-size charge corrections, 10 runs: 2 to 3 s each on 4 vCPUs, summing to 22 s.", "Its runs, timed or not, include those on the perfect crystal, and the semilocal search for the defect's structures."]}}